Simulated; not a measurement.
{"formula": "AgNbO3", "space_group": "Cmcm", "property": "dielectric response", "method": {"name": "r²SCAN perturbation theory, at 0 K", "program": "dft", "known_error": "In our tests against measurements, in r²SCAN, electronic permittivities over 5, in transition metals' compounds, were typically 16% too high (12 crystals)."}, "notes": ["In our tests on crystals that have gaps under 1.5 eV and no Pb or Bi, the electronic permittivity was up to 40% off.", "The indices and the reflectance, at normal incidence, hold well below the gap and above the vibrations, and the polarisability is by Clausius and Mossotti's relation. A single permittivity is a mean over directions, and the single index and the reflectance follow from the mean electronic permittivity. The principal indices are listed lowest first, and the birefringence is their spread.", "Tensors have x along a and y in the plane of a and b, and a Born tensor is that of the atom at its site's listed position, with a row for each direction of the field. An element's sites are numbered in the structure's order.", "The listed frequencies are harmonic, at Γ and transverse, with each degenerate set given once, and a negative one is imaginary. Stability away from Γ wasn't calculated.", "The remaining notes are on the crystal's structure and ground state.", "A real form can lie above another if it is made at high pressure or temperature. DFT can also misrank two forms, as r²SCAN puts rutile above anatase, and hcp Co above bcc.", "r²SCAN puts Cu's and Ag's filled d levels too high, so such a compound's gap is typically 0.8 to 1.5 eV too narrow, and can close."], "caution": "Some of these results are doubtful; see the notes after them.", "structure": {"cell": {"a": 7.806, "b": 7.87, "c": 7.886}, "sites": [["Ag", "4c", 0, 0.0041, 0.25], ["Ag", "4c", 0, 0.5061, 0.25], ["Nb", "8d", 0.25, 0.25, 0], ["O", "8e", 0.209, 0, 0], ["O", "8f", 0, 0.2889, 0.0343], ["O", "8g", 0.2154, 0.7436, 0.25]], "relaxed_in": "r²SCAN", "starting_structure": "a calculated one from the Materials Project"}, "values": {"static_permittivity": null, "electronic_permittivity": 7.22, "ionic_permittivity": null, "refractive_index": 2.69, "principal_refractive_indices": [2.68, 2.684, 2.696], "birefringence": 0.016, "reflectance_below_the_gap": 0.209, "electronic_polarisability_Å3_per_formula_unit": 9.75, "static_permittivity_tensor": null, "electronic_permittivity_tensor": [[7.18, 0, 0], [0, 7.27, 0], [0, 0, 7.2]], "born_charges_e": [{"site": "Ag1", "mean": 1.48, "tensor": [[1.47, 0, 0], [0, 1.47, 0], [0, 0, 1.5]]}, {"site": "Ag2", "mean": 1.42, "tensor": [[1.36, 0, 0], [0, 1.46, 0], [0, 0, 1.43]]}, {"site": "Nb", "mean": 9.45, "tensor": [[9.4, -0.65, -0.64], [0.75, 9.49, -0.09], [0.65, -0.2, 9.44]]}, {"site": "O1", "mean": -3.65, "tensor": [[-1.85, 0, 0], [0, -7.29, 0.01], [0, 0.03, -1.81]]}, {"site": "O2", "mean": -3.59, "tensor": [[-7.11, 0, 0], [0, -1.83, -0.01], [0, -0.05, -1.84]]}, {"site": "O3", "mean": -3.65, "tensor": [[-1.86, -0.18, 0], [0.14, -1.84, 0], [0, 0, -7.26]]}], "infrared_active_frequencies_cm-1": [-195, -184, -184, -122, 66, 69, 77, 102, 105, 117, 123, 193, 196, 217, 223, 239, 254, 278, 336, 337, 364, 378, 439, 441, 462, 468, 471], "permittivity_that_each_adds": null, "other_optical_frequencies_cm-1": [-123, -101, -34, 64, 67, 88, 92, 100, 103, 103, 107, 177, 217, 283, 295, 297, 298, 332, 394, 399, 402, 406, 425, 438, 475, 501, 526, 794, 845, 889], "highest_polar_longitudinal_frequency_cm-1": 760}, "ground_state": {"method": "r²SCAN", "program": "dft", "energy_above_hull_meV_per_atom": 25, "magnetic_order": "none"}, "notes_on_the_results": {"notes": ["The least direct gap is only 1.41 eV in r²SCAN, whose gaps are usually too narrow, so the electronic permittivity and the figures that follow from it may be too large. In our tests r²SCAN's ε∞ was 7% above measurement in GaAs, but 29% in Cu₂O, whose band edge has d states.", "The static permittivity is too unsure to count as a result. A vibration at Γ is imaginary, at 195i cm⁻¹, so in r²SCAN the crystal would distort, unless zero-point motion or heat holds it. The ions' response holds only at a minimum. Moving the atoms along the vibration at 195i cm⁻¹ would lower the space group to Amm2. From the electrons and the real vibrations alone, the static permittivity would be 20.8 along a, 20.8 along b and 18.8 along c, with a mean of 20.2.", "The lowest optical vibration's kinetic energy is 63% O and 36% Nb, and the highest one's 100% O.", "By site, the lowest vibration's kinetic energy is 36% Nb, 26% O1, 21% O3 and 15% O2.", "The structure's symmetry forbids piezoelectricity.", "The remaining notes are on the crystal's structure and ground state.", "The crystal lies 25 meV per atom above another structure of this formula, one built by analogy in space group C2/m.", "Another structure of this formula, a measured one (COD 1100916) in space group Pbcm, lies 9 meV per atom below the crystal."]}, "run_times": {"this_property": ["r²SCAN DFPT Γ-point phonons, permittivity and Born charges with their ground state (20 atoms, 96 k-points, further k-points of its own for the field's response): 2.0 min on 16 vCPUs (AMD EPYC)."]}}